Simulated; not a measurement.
{"material": "CdS₀.₅Se₀.₅/InAs on CdS₀.₆₂₅Te₀.₃₇₅(110)", "family": "junctions between semiconductors of different families", "design": {"substrate": "CdS0.625Te0.375", "face": "110", "first": "CdS0.5Se0.5", "second": "InAs"}, "junction": "CdS₀.₅Se₀.₅/InAs on CdS₀.₆₂₅Te₀.₃₇₅(110)", "substrate": "CdS0.625Te0.375", "face": "110", "method": "VASP. Each layer is strained to the substrate's lattice and relaxed in r²SCAN+rVV10. Its band edges are HSE06's, plus the shift that spin–orbit coupling gives the valence edge in r²SCAN. A superlattice of the two, relaxed in r²SCAN, lines them up. An alloy's conduction edge is the centre of its lowest unfolded valley. Its valence edge comes from the centre of its cell's three top levels, split again by the standard three-band formula, with its parents' calculated splitting under this strain and the cell's own strength of spin–orbit coupling.", "check_against_measurements": {"summary": "Against 14 measured junctions between families, the barrier for holes missed by 0.38 eV on average and by up to 0.75. Ten have germanium or its tin alloy as one side, six of them from one laboratory, and all ten steps came out too large in size. Only two join a III–V to a II–VI, and both came out about 0.2 eV too small. The other two, with silicon and copper chloride, came out 0.6 eV too small, and silicon-rich layers were left out of these rules after that was seen. Ten were measured on (001), where the offset depends on the interface's make-up, and all were calculated on (110). Barriers for electrons missed by 0.34 on average, their changes were no better than predicting none, and the gaps weren't scored.", "properties": {"barrier for holes": {"bar": "missed, with values 0.38 eV off on average against a bar of 0.34, though its error in a change is 0.17 where predicting no change has 0.49", "least_change_taken_as_resolved": "0.65 eV"}}, "failed": {"barrier for electrons": "an error in a change of 0.34 eV, against a bar of 0.17 and 0.33 for predicting no change"}}, "limits": "The atoms are at rest and the interfaces abrupt. Each layer is taken as coherent and uniform, whether or not it could be grown so. This method's gaps are mostly too small, by up to about 0.3 eV in cubic III–V compounds, 0.5 in cubic II–VI ones and 0.9 in ZnO, so it can close a narrow gap that is really open. Real interfaces between families mix and dope each other, which is left out. Against the centre of the top levels in cells of 256 atoms, in r²SCAN without spin–orbit coupling, an alloy's valence edge was mostly within 0.04 eV, but up to 0.12 too low in alloys of very unlike anions, whose highest, partly localised level lay up to 0.18 above it. The small cell also mixes the valleys, so the conduction edge can lie 0.3 eV above the cell's lowest level, and is then uncertain by about 0.1.", "definition": "A barrier is the step in energy that a carrier meets in passing from the first layer into the second, as the mean of the superlattice's two interfaces. For electrons it is the second layer's conduction edge less the first's, and for holes the first layer's valence edge less the second's.", "barriers_eV": {"HSE06": {"electrons": -0.294, "holes": -0.939}, "HSE06 with spin–orbit coupling": {"electrons": -0.294, "holes": -0.996}}, "alignment_as_calculated": "of type I, with both carriers in the second layer, though its smaller barrier is near enough to zero for the method's error to change the type", "first_layer": {"material": "CdS0.5Se0.5", "cell": "one special quasirandom structure of 32 atoms", "unstrained_a_by_Vegards_law_A": 5.989, "mean_strain_in_plane_percent": 2.05, "strain_along_growth_axis_percent": -2.13, "mean_tensile_stress_in_plane_GPa": 1.8, "mean_bond_lengths_A": {"Cd–S": 2.565, "Cd–Se": 2.66}, "band_gap_eV": {"HSE06": 1.58, "HSE06 with spin–orbit coupling": 1.539}, "HSE06_valleys_above_conduction_edge_eV": {"Γ": [0.0], "L": [1.81, 1.81, 2.05, 2.05], "X": [2.47, 2.47, 2.41], "Δ": [2.58, 2.58, 2.49]}, "splitting_of_top_two_valence_bands_from_its_parents_under_this_strain_eV": 0.138, "small_cells_own_highest_level_above_the_valence_edge_eV": 0.022, "structure_before_relaxing": {"cell_A": [[8.644, 0.0, 0.0], [0.0, 12.224, 0.0], [0.0, 0.0, 8.367]], "symbols": ["Cd", "S", "Cd", "S", "Cd", "S", "Cd", "S", "Cd", "Se", "Cd", "S", "Cd", "S", "Cd", "Se", "Cd", "Se", "Cd", "S", "Cd", "S", "Cd", "Se", "Cd", "Se", "Cd", "Se", "Cd", "Se", "Cd", "Se"], "positions_A": [[0.0, 0.0, 1.046], [0.0, 1.528, 3.138], [2.161, 3.056, 3.138], [2.161, 4.584, 1.046], [0.0, 0.0, 5.229], [0.0, 1.528, 7.321], [2.161, 3.056, 7.321], [2.161, 4.584, 5.229], [0.0, 6.112, 1.046], [0.0, 7.64, 3.138], [2.161, 9.168, 3.138], [2.161, 10.696, 1.046], [0.0, 6.112, 5.229], [0.0, 7.64, 7.321], [2.161, 9.168, 7.321], [2.161, 10.696, 5.229], [4.322, 0.0, 1.046], [4.322, 1.528, 3.138], [6.483, 3.056, 3.138], [6.483, 4.584, 1.046], [4.322, 0.0, 5.229], [4.322, 1.528, 7.321], [6.483, 3.056, 7.321], [6.483, 4.584, 5.229], [4.322, 6.112, 1.046], [4.322, 7.64, 3.138], [6.483, 9.168, 3.138], [6.483, 10.696, 1.046], [4.322, 6.112, 5.229], [4.322, 7.64, 7.321], [6.483, 9.168, 7.321], [6.483, 10.696, 5.229]]}, "structure_after_relaxing": {"cell_A": [[8.644, 0.0, 0.0], [0.0, 12.224, 0.0], [0.0, 0.0, 8.289]], "symbols": ["Cd", "S", "Cd", "S", "Cd", "S", "Cd", "S", "Cd", "Se", "Cd", "S", "Cd", "S", "Cd", "Se", "Cd", "Se", "Cd", "S", "Cd", "S", "Cd", "Se", "Cd", "Se", "Cd", "Se", "Cd", "Se", "Cd", "Se"], "positions_A": [[0.065, 0.046, 1.032], [0.023, 1.587, 3.084], [2.096, 3.1, 3.105], [2.141, 4.575, 1.014], [0.002, 0.12, 5.183], [0.02, 1.593, 7.276], [2.16, 3.027, 7.259], [2.137, 4.565, 5.204], [-0.0, 6.009, 0.977], [0.022, 7.627, 3.087], [2.16, 9.212, 3.045], [2.138, 10.758, 1.011], [0.067, 6.081, 5.243], [0.023, 7.624, 7.278], [2.094, 9.14, 7.314], [2.14, 10.757, 5.203], [4.254, -0.022, 0.975], [4.302, 1.596, 3.086], [6.55, 3.031, 3.047], [6.504, 4.574, 1.011], [4.322, 0.049, 5.244], [4.301, 1.595, 7.278], [6.482, 2.96, 7.312], [6.503, 4.578, 5.202], [4.324, 5.941, 1.03], [4.299, 7.626, 3.085], [6.481, 9.141, 3.107], [6.502, 10.766, 1.013], [4.252, 6.011, 5.185], [4.302, 7.637, 7.275], [6.552, 9.071, 7.257], [6.506, 10.76, 5.205]]}}, "second_layer": {"material": "InAs", "cell": "four atoms", "unstrained_a_by_Vegards_law_A": 6.086, "mean_strain_in_plane_percent": 0.43, "strain_along_growth_axis_percent": -0.28, "mean_tensile_stress_in_plane_GPa": 0.5, "mean_bond_lengths_A": {"In–As": 2.64}, "band_gap_eV": {"HSE06": 0.347, "HSE06 with spin–orbit coupling": 0.249}, "HSE06_valleys_above_conduction_edge_eV": {"Γ": [0.0], "L": [1.18, 1.18, 1.24, 1.24], "X": [1.78, 1.78, 1.79], "Δ": [1.84, 1.84, 1.86]}, "r2SCAN_splitting_of_top_two_valence_bands_eV": 0.036, "structure_before_relaxing": {"cell_A": [[4.322, 0.0, 0.0], [0.0, 6.112, 0.0], [0.0, 0.0, 4.292]], "symbols": ["In", "As", "In", "As"], "positions_A": [[0.0, 0.0, 1.073], [0.0, 1.528, 3.219], [2.161, 3.056, 3.219], [2.161, 4.584, 1.073]]}, "structure_after_relaxing": {"cell_A": [[4.322, 0.0, 0.0], [0.0, 6.112, 0.0], [0.0, 0.0, 4.291]], "symbols": ["In", "As", "In", "As"], "positions_A": [[0.0, -0.003, 1.073], [-0.0, 1.531, 3.219], [2.161, 3.053, 3.219], [2.161, 4.587, 1.073]]}}, "superlattice_before_relaxing": {"cell_A": [[8.644, 0.0, 0.0], [0.0, 12.224, 0.0], [0.0, 0.0, 33.744]], "symbols": ["Cd", "S", "Cd", "S", "Cd", "S", "Cd", "S", "Cd", "Se", "Cd", "S", "Cd", "S", "Cd", "Se", "Cd", "Se", "Cd", "S", "Cd", "S", "Cd", "Se", "Cd", "Se", "Cd", "Se", "Cd", "Se", "Cd", "Se", "Cd", "S", "Cd", "S", "Cd", "S", "Cd", "S", "Cd", "Se", "Cd", "S", "Cd", "S", "Cd", "Se", "Cd", "Se", "Cd", "S", "Cd", "S", "Cd", "Se", "Cd", "Se", "Cd", "Se", "Cd", "Se", "Cd", "Se", "In", "As", "In", "As", "In", "As", "In", "As", "In", "As", "In", "As", "In", "As", "In", "As", "In", "As", "In", "As", "In", "As", "In", "As", "In", "As", "In", "As", "In", "As", "In", "As", "In", "As", "In", "As", "In", "As", "In", "As", "In", "As", "In", "As", "In", "As", "In", "As", "In", "As", "In", "As", "In", "As", "In", "As", "In", "As", "In", "As", "In", "As", "In", "As"], "positions_A": [[0.065, 0.046, 1.032], [0.023, 1.587, 3.084], [2.096, 3.1, 3.105], [2.141, 4.575, 1.014], [0.002, 0.12, 5.183], [0.02, 1.593, 7.276], [2.16, 3.027, 7.259], [2.137, 4.565, 5.204], [8.644, 6.009, 0.977], [0.022, 7.627, 3.087], [2.16, 9.212, 3.045], [2.138, 10.758, 1.011], [0.067, 6.081, 5.243], [0.023, 7.624, 7.278], [2.094, 9.14, 7.314], [2.14, 10.757, 5.203], [4.254, 12.202, 0.975], [4.302, 1.596, 3.086], [6.55, 3.031, 3.047], [6.504, 4.574, 1.011], [4.322, 0.049, 5.244], [4.301, 1.595, 7.278], [6.482, 2.96, 7.312], [6.503, 4.578, 5.202], [4.324, 5.941, 1.03], [4.299, 7.626, 3.085], [6.481, 9.141, 3.107], [6.502, 10.766, 1.013], [4.252, 6.011, 5.185], [4.302, 7.637, 7.275], [6.552, 9.071, 7.257], [6.506, 10.76, 5.205], [0.065, 0.046, 9.322], [0.023, 1.587, 11.373], [2.096, 3.1, 11.394], [2.141, 4.575, 9.303], [0.002, 0.12, 13.472], [0.02, 1.593, 15.565], [2.16, 3.027, 15.548], [2.137, 4.565, 13.493], [8.644, 6.009, 9.266], [0.022, 7.627, 11.376], [2.16, 9.212, 11.334], [2.138, 10.758, 9.3], [0.067, 6.081, 13.532], [0.023, 7.624, 15.567], [2.094, 9.14, 15.603], [2.14, 10.757, 13.492], [4.254, 12.202, 9.265], [4.302, 1.596, 11.376], [6.55, 3.031, 11.336], [6.504, 4.574, 9.3], [4.322, 0.049, 13.533], [4.301, 1.595, 15.568], [6.482, 2.96, 15.601], [6.503, 4.578, 13.491], [4.324, 5.941, 9.319], [4.299, 7.626, 11.374], [6.481, 9.141, 11.396], [6.502, 10.766, 9.302], [4.252, 6.011, 13.474], [4.302, 7.637, 15.565], [6.552, 9.071, 15.546], [6.506, 10.76, 13.494], [0.0, 12.221, 17.651], [0.0, 1.531, 19.797], [2.161, 3.053, 19.797], [2.161, 4.587, 17.651], [0.0, 12.221, 21.942], [0.0, 1.531, 24.088], [2.161, 3.053, 24.088], [2.161, 4.587, 21.942], [0.0, 12.221, 26.234], [0.0, 1.531, 28.38], [2.161, 3.053, 28.38], [2.161, 4.587, 26.234], [0.0, 12.221, 30.525], [0.0, 1.531, 32.671], [2.161, 3.053, 32.671], [2.161, 4.587, 30.525], [0.0, 6.109, 17.651], [0.0, 7.643, 19.797], [2.161, 9.165, 19.797], [2.161, 10.699, 17.651], [0.0, 6.109, 21.942], [0.0, 7.643, 24.088], [2.161, 9.165, 24.088], [2.161, 10.699, 21.942], [0.0, 6.109, 26.234], [0.0, 7.643, 28.38], [2.161, 9.165, 28.38], [2.161, 10.699, 26.234], [0.0, 6.109, 30.525], [0.0, 7.643, 32.671], [2.161, 9.165, 32.671], [2.161, 10.699, 30.525], [4.322, 12.221, 17.651], [4.322, 1.531, 19.797], [6.483, 3.053, 19.797], [6.483, 4.587, 17.651], [4.322, 12.221, 21.942], [4.322, 1.531, 24.088], [6.483, 3.053, 24.088], [6.483, 4.587, 21.942], [4.322, 12.221, 26.234], [4.322, 1.531, 28.38], [6.483, 3.053, 28.38], [6.483, 4.587, 26.234], [4.322, 12.221, 30.525], [4.322, 1.531, 32.671], [6.483, 3.053, 32.671], [6.483, 4.587, 30.525], [4.322, 6.109, 17.651], [4.322, 7.643, 19.797], [6.483, 9.165, 19.797], [6.483, 10.699, 17.651], [4.322, 6.109, 21.942], [4.322, 7.643, 24.088], [6.483, 9.165, 24.088], [6.483, 10.699, 21.942], [4.322, 6.109, 26.234], [4.322, 7.643, 28.38], [6.483, 9.165, 28.38], [6.483, 10.699, 26.234], [4.322, 6.109, 30.525], [4.322, 7.643, 32.671], [6.483, 9.165, 32.671], [6.483, 10.699, 30.525]]}, "superlattice_after_relaxing": {"cell_A": [[8.644, 0.0, 0.0], [0.0, 12.224, 0.0], [0.0, 0.0, 33.744]], "symbols": ["Cd", "S", "Cd", "S", "Cd", "S", "Cd", "S", "Cd", "Se", "Cd", "S", "Cd", "S", "Cd", "Se", "Cd", "Se", "Cd", "S", "Cd", "S", "Cd", "Se", "Cd", "Se", "Cd", "Se", "Cd", "Se", "Cd", "Se", "Cd", "S", "Cd", "S", "Cd", "S", "Cd", "S", "Cd", "Se", "Cd", "S", "Cd", "S", "Cd", "Se", "Cd", "Se", "Cd", "S", "Cd", "S", "Cd", "Se", "Cd", "Se", "Cd", "Se", "Cd", "Se", "Cd", "Se", "In", "As", "In", "As", "In", "As", "In", "As", "In", "As", "In", "As", "In", "As", "In", "As", "In", "As", "In", "As", "In", "As", "In", "As", "In", "As", "In", "As", "In", "As", "In", "As", "In", "As", "In", "As", "In", "As", "In", "As", "In", "As", "In", "As", "In", "As", "In", "As", "In", "As", "In", "As", "In", "As", "In", "As", "In", "As", "In", "As", "In", "As", "In", "As"], "positions_A": [[0.071, -0.012, 1.015], [0.025, 1.489, 3.106], [2.101, 2.996, 3.093], [2.152, 4.511, 1.002], [0.002, 0.019, 5.198], [0.019, 1.495, 7.286], [2.161, 2.928, 7.255], [2.138, 4.459, 5.196], [8.644, 5.984, 0.929], [0.025, 7.512, 3.115], [2.161, 9.089, 3.038], [2.148, 10.645, 0.992], [0.067, 5.972, 5.266], [0.024, 7.526, 7.292], [2.098, 9.041, 7.294], [2.14, 10.656, 5.181], [4.25, 12.16, 0.953], [4.301, 1.494, 3.111], [6.546, 2.923, 3.019], [6.493, 4.509, 0.987], [4.323, -0.053, 5.262], [4.302, 1.493, 7.294], [6.482, 2.866, 7.295], [6.504, 4.471, 5.177], [4.323, 5.96, 0.926], [4.297, 7.512, 3.09], [6.482, 9.011, 3.109], [6.494, 10.672, 1.026], [4.254, 5.904, 5.19], [4.305, 7.536, 7.275], [6.553, 8.976, 7.249], [6.507, 10.656, 5.189], [0.063, -0.057, 9.328], [0.022, 1.488, 11.376], [2.096, 3.0, 11.378], [2.142, 4.48, 9.295], [-0.0, 0.009, 13.465], [0.009, 1.488, 15.576], [2.159, 2.975, 15.593], [2.134, 4.452, 13.481], [8.643, 5.913, 9.284], [0.022, 7.519, 11.403], [2.16, 9.103, 11.311], [2.139, 10.655, 9.284], [0.063, 5.964, 13.557], [0.009, 7.552, 15.585], [2.088, 9.104, 15.623], [2.136, 10.655, 13.456], [4.255, 12.103, 9.283], [4.3, 1.493, 11.395], [6.546, 2.928, 11.318], [6.503, 4.476, 9.287], [4.321, -0.067, 13.544], [4.311, 1.488, 15.593], [6.482, 2.929, 15.65], [6.504, 4.463, 13.474], [4.325, 5.849, 9.326], [4.297, 7.516, 11.395], [6.48, 9.032, 11.391], [6.501, 10.66, 9.301], [4.254, 5.886, 13.49], [4.312, 7.582, 15.549], [6.555, 9.081, 15.627], [6.506, 10.656, 13.481], [0.001, 12.268, 17.702], [-0.002, 1.644, 19.794], [2.159, 3.165, 19.801], [2.156, 4.629, 17.625], [0.0, 12.323, 21.935], [0.001, 1.638, 24.08], [2.16, 3.159, 24.093], [2.162, 4.695, 21.949], [0.001, 12.33, 26.227], [-0.001, 1.632, 28.378], [2.16, 3.154, 28.39], [2.16, 4.689, 26.242], [0.001, 12.336, 30.535], [0.008, 1.602, 32.7], [2.16, 3.096, 32.605], [2.163, 4.709, 30.525], [0.002, 6.127, 17.718], [-0.001, 7.762, 19.782], [2.16, 9.289, 19.8], [2.153, 10.772, 17.634], [0.001, 6.217, 21.928], [0.001, 7.748, 24.077], [2.16, 9.269, 24.102], [2.162, 10.803, 21.958], [0.001, 6.211, 26.22], [-0.001, 7.755, 28.356], [2.161, 9.275, 28.392], [2.16, 10.808, 26.244], [0.002, 6.231, 30.505], [0.006, 7.688, 32.685], [2.16, 9.189, 32.62], [2.164, 10.811, 30.544], [4.32, 12.252, 17.698], [4.324, 1.642, 19.783], [6.484, 3.172, 19.818], [6.488, 4.631, 17.642], [4.321, 12.327, 21.93], [4.321, 1.639, 24.075], [6.483, 3.157, 24.102], [6.482, 4.698, 21.964], [4.321, 12.327, 26.218], [4.323, 1.636, 28.363], [6.484, 3.158, 28.396], [6.484, 4.69, 26.247], [4.322, 12.344, 30.519], [4.315, 1.604, 32.683], [6.485, 3.08, 32.61], [6.482, 4.707, 30.536], [4.32, 6.104, 17.756], [4.323, 7.762, 19.799], [6.483, 9.295, 19.796], [6.49, 10.77, 17.625], [4.321, 6.221, 21.943], [4.321, 7.75, 24.089], [6.483, 9.267, 24.095], [6.482, 10.804, 21.955], [4.321, 6.208, 26.227], [4.323, 7.756, 28.36], [6.483, 9.278, 28.376], [6.484, 10.81, 26.232], [4.32, 6.237, 30.51], [4.317, 7.686, 32.695], [6.484, 9.164, 32.58], [6.481, 10.811, 30.526]]}, "run_times": ["r²SCAN+rVV10 relaxation of a strained layer in VASP, 2 runs (4 to 32 atoms): 87 to 1,765 s each on 16 vCPUs (AMD EPYC).", "r²SCAN and HSE06 levels of a strained layer in VASP, 2 runs (4 to 32 atoms): 224 to 3,739 s each on 16 vCPUs (AMD EPYC).", "r²SCAN levels of a strained layer, without and with spin–orbit coupling, in VASP, 2 runs (4 to 32 atoms): 70 to 941 s each on 16 vCPUs (AMD EPYC).", "r²SCAN relaxation of the superlattice in VASP, 2 runs (128 atoms): 1,726 to 4,283 s each on 60 vCPUs (Intel Xeon)."]}